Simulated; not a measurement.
{"formula": "C18H6F6N2O4", "space_group": "P2_1/c", "property": "point defect", "of": {"defect": "F vacancy", "site": ["F", "4e", 0.3348, 0.0179, 0.7242]}, "method": {"name": "DD-RSH-CAM supercell at one k-point, with the atoms held where r²SCAN+rVV10 left them after a search in PBEsol, and corrected for its size", "program": "VASP 6.6.1, with our DFT code for the band gap and the permittivities, and pydefect 0.10.1 for the correction", "known_error": "Seven anion vacancies' levels were 0.2 eV from measured ones on average."}, "notes": ["Charges from +3 to −1 were calculated, in a supercell of 144 atoms whose images lie 9.6 Å apart. There, at one mean-value k-point, away from Γ, VASP relaxed nine defect structures with PBEsol, and then, with r²SCAN+rVV10, the best at each charge that the defect held. A relaxation stops, often at its first step in the second functional, once it is predicted to gain under 4 meV more in the first or 8 meV in the second, and that gain is counted. One that runs out of steps may have up to 50 meV left. The size correction (after Kumagai and Oba) uses a static permittivity of 3.0 to 4.2 by axis. Of three sites it is on the one that is lowest at a charge of +1, by 0.02 and 0.09 eV in PBEsol. Its other charges were started only there, and on another site its levels may differ.", "In our tests on nine oxides of Zn, Cd or main-group metals, DD-RSH-CAM's gap was always wider than the measured one, by 0.7 eV on average. So this gap may be too wide, and levels may lie nearer one edge or both than is given.", "The remaining notes are on the crystal's structure and ground state.", "In a crystal of molecules, the gap in r²SCAN+rVV10 was typically 35 to 45% narrower than by G₀W₀ in our tests."], "caution": "Some of these results are doubtful; see the notes after them.", "structure": {"cell": {"a": 10.365, "b": 4.792, "c": 17.428, "beta": 121.24}, "sites": [["C", "4e", 0.0127, 0.2657, 0.424], ["C", "4e", 0.0526, 0.0513, 0.4866], ["C", "4e", 0.069, 0.5803, 0.3338], ["C", "4e", 0.1128, 0.1434, 0.8987], ["C", "4e", 0.1974, 0.5666, 0.0228], ["C", "4e", 0.256, 0.2344, 0.4349], ["C", "4e", 0.2976, 0.0211, 0.498], ["C", "4e", 0.3082, -0.0113, 0.8496], ["C", "4e", 0.3981, 0.5942, 0.3067], ["H", "4e", 0.0963, 0.6328, 0.6074], ["H", "4e", 0.2331, 0.7328, 0.0715], ["H", "4e", 0.4079, 0.5756, 0.0268], ["O", "4e", 0.0476, 0.2072, 0.2032], ["O", "4e", 0.1799, 0.6586, 0.3147], ["N", "4e", 0.3535, 0.1842, 0.9071], ["F", "4e", 0.3348, 0.0179, 0.7242], ["F", "4e", 0.4004, 0.629, 0.7978], ["F", "4e", 0.4601, 0.4977, 0.6452]], "relaxed_in": "r²SCAN+rVV10", "starting_structure": "a measured one from the Crystallography Open Database"}, "values": {"host_band_gap_eV": 4.78, "stable_charges": [0, -1], "further_charges_may_be_stable": true, "transition_levels": [{"charges": "0/-1", "above_valence_band_eV": 3.69, "below_conduction_band_eV": 1.09}]}, "ground_state": {"method": "r²SCAN+rVV10", "program": "our DFT code", "energy_above_hull_meV_per_atom": 259, "magnetic_order": "none"}, "notes_on_the_results": {"notes": ["VASP then ran DD-RSH-CAM on three of the defect's structures and on the perfect cell, with the atoms held. Those are the states that were stable in r²SCAN or might become so, and the hybrid hasn't tested any other charge. The valence-band top is the perfect cell's highest level, moved by r²SCAN's step from its k-point to the true top, and the gap of 4.8 eV is DD-RSH-CAM's by our DFT code. DD-RSH-CAM's share of exact exchange falls from 100% at short range to 33% at long range, which is the inverse of the crystal's electronic permittivity, and is half way between at 0.4 Å.", "A charge of +1 isn't counted, since its last carriers may belong to the host, and stay near the defect only in so small a cell. But it may be a real state of the defect.", "As the Fermi level rises through the gap, the defect's charge seems to go from +1 to 0, then −1. (+1/0) isn't settled, and came out 0.89 eV above the valence-band top and 3.90 eV below the conduction-band bottom. (0/−1) lies 3.69 eV above the valence-band top and 1.09 eV below the conduction-band bottom.", "Counting from the valence-band top, the study from r²SCAN+rVV10's energies, in HSE06's gap of 3.4 eV, has (0/−1) at 2.68 eV. That puts (0/−1) 0.71 eV below HSE06's conduction-band bottom. Not all of that study's levels are settled.", "At a charge of +1, its nearest C (at first 1.34 Å away) moves about 0.25 Å outwards. At a charge of 0, with one unpaired electron and 40% of the atoms' spin on one C and one N, its nearest C (at first 1.34 Å away) moves about 0.25 Å outwards. At a charge of −1, its nearest C (at first 1.34 Å away) moves about 0.3 Å outwards.", "At a charge of −1, DD-RSH-CAM leaves a force of 1.4 eV/Å, net of any in the perfect cell, on an atom, so that state might gain up to some tenths of an eV by relaxing.", "The remaining notes are on the crystal's structure and ground state.", "Its volume ends 8% smaller than in the measured structure from which it began. The calculation leaves out thermal and zero-point expansion."]}, "run_times": {"this_property": ["Our DFT code, r²SCAN DFPT permittivity and Born charges with their ground state (72 atoms, 24 k-points, further k-points of its own for the field's response): 29 s on 16 vCPUs (AMD EPYC).", "Our DFT code, RPA@r²SCAN dielectric matrix at one q-point with its ground state (72 atoms, 2 k-points, 3,088 empty bands, 100 eV screening cutoff): 6.0 min on 16 vCPUs (AMD EPYC).", "Our DFT code, DD-RSH-CAM single point (72 atoms, 18 k-points): 6.9 min on 32 vCPUs (Intel Xeon).", "Our DFT code, DD-RSH-CAM's screened stand-in single point with band energies (72 atoms, 18 k-points, bands at 3 k-points): 9.7 min on 32 vCPUs (Intel Xeon).", "Our DFT code, r²SCAN single point, 2 runs (72 atoms): 10 s (16 k-points) and 55 s (48 k-points) on 16 vCPUs.", "Our DFT code, r²SCAN single point with band energies, 4 runs (72 atoms): from 10 s (30 k-points, bands at 4 k-points) to 24 s (16 k-points, bands at 42 k-points) on 16 vCPUs (AMD EPYC), summing to 59 s.", "Our DFT code, HSE06 single point with band energies (72 atoms, 18 k-points, bands at 3 k-points): 6.7 min on 32 vCPUs (Intel Xeon).", "Our DFT code, r²SCAN DFPT Γ-point phonons, permittivity and Born charges with their ground state (72 atoms, 24 k-points, further k-points of its own for the field's response): 10 min on 16 vCPUs (Intel Xeon).", "pydefect, finite-size charge corrections, 11 runs: 2 to 4 s each on 4 vCPUs, summing to 35 s.", "Its runs, timed or not, include those on the perfect crystal, and the semilocal search for the defect's structures."]}}